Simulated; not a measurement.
{"formula": "Cs8OCl3F3", "space_group": "R-3m", "property": "relaxed structure and formation energy", "method": {"name": "r²SCAN+rVV10", "program": "dft"}, "notes": ["A learned potential took the relaxation's first steps, and DFT finished it. No distortion of lower symmetry was looked for, except any that an order of spins or orbitals brings, so the crystal may be unstable against one.", "The hull is built from a list of measured and predicted phases of these elements, in the same method. Most of those were relaxed by a learned potential and then loosely by DFT, which in a few left the potential's cell as it was.", "A label such as Cs1 counts that element's sites, in the structure's order.", "The formation energy is relative to bcc Cs, O₂ molecules, Cl₂ molecules and F₂ molecules.", "Our list of phases has no other structure of this formula, so none was compared.", "The gap in r²SCAN+rVV10 is typically 20 to 30% too narrow, by our tests."], "structure": {"cell": {"a": 8.695, "c": 23.667}, "sites": [["Cs", "6c", 0, 0, 0.2641], ["Cs", "18h", 0.1592, 0.8408, 0.0663], ["O", "3a", 0, 0, 0], ["Cl", "9d", 0.5, 0, 0.5], ["F", "9e", 0.5, 0, 0]], "relaxed_in": "r²SCAN+rVV10", "before_relaxation": {"source": "a calculated one from the Alexandria database", "space_group": "R-3m", "cell": {"a": 9.014, "c": 23.914}, "sites": [["Cs", "6c", 0, 0, 0.2623], ["Cs", "18h", 0.1566, 0.8434, 0.0667], ["O", "3a", 0, 0, 0], ["Cl", "9d", 0.5, 0, 0.5], ["F", "9e", 0.5, 0, 0]]}}, "values": {"formation_energy_eV_per_atom": -2.311, "energy_above_hull_meV_per_atom": 38, "cohesive_energy_eV_per_atom": 3.36, "band_gap_eV": 2.09, "gap_is_direct": false, "least_direct_gap_eV": 2.14, "density_g_per_cm3": 3.99, "volume_Å3_per_atom": 34.44, "magnetic_order": "none", "dimensions_of_bonding": 3, "is_polar": false, "nearest_neighbours_Å": {"Cs–O": 2.86, "Cs–F": 3.0, "Cs–Cl": 3.41}, "neighbours": {"Cs1": "3 F at 3.00 Å and 3 Cl at 3.41 Å [CsF₃Cl₃ octahedron, angles 79 to 94°]", "Cs2": "1 O at 2.86 Å, 2 F at 3.01 Å and 2 Cl at 3.42 Å [CsOF₂Cl₂ square pyramid]", "O": "6 Cs at 2.86 Å", "Cl": "6 Cs (2 at 3.41 and 4 at 3.42 Å)", "F": "6 Cs (2 at 3.00 and 4 at 3.01 Å)"}, "shortest_distances_of_other_pairs_Å": {"Cs–Cs": 3.95}, "lowest_mixture_of_other_formulas": [{"formula": "CsF", "space_group": "Fm-3m", "share_of_atoms": 0.4, "formation_energy_eV_per_atom": -2.919, "structure_is_from": "the Materials Project"}, {"formula": "Cs3OCl", "space_group": "Pnma", "share_of_atoms": 0.333, "formation_energy_eV_per_atom": -1.672, "structure_is_from": "the Materials Project"}, {"formula": "CsCl", "space_group": "Pm-3m", "share_of_atoms": 0.267, "formation_energy_eV_per_atom": -2.341, "structure_is_from": "the Materials Project"}], "energy_above_that_mixture_meV_per_atom": 38}, "notes_on_the_results": {"notes": ["No moments survive from a start with parallel spins.", "The band gap is indirect, from the zone-boundary point k = (0.5, 0, 0.5) to Γ. The least direct gap lies at Γ. Here k is in the reciprocal axes of the conventional cell."], "on_the_method": {"known_error": "On compounds with a large volume per atom in our tests, it missed measured formation enthalpies by 0.06 eV per atom and volumes by 1.7% on average. Its competing phases and elements may have used any of our builds. Put on one zero, their energies agreed within 0.13 meV per atom in nine of ten, but about one magnetic run in fifty ended in another state."}}, "run_times": {"relaxation_and_ground_state": ["The learned potential PET-MAD, first guess at the structure, which DFT may not use (15 atoms): 11 s on 4 vCPUs (AMD EPYC).", "r²SCAN+rVV10 single point (15 atoms, 25 k-points, spin-polarised): 19 s on 4 vCPUs (Intel Xeon).", "r²SCAN+rVV10 single point (15 atoms, 108 k-points): 5 s on 16 vCPUs (AMD EPYC).", "r²SCAN+rVV10 relaxation (15 atoms, 25 k-points, 6 steps): 16 s on 16 vCPUs (Intel Xeon).", "r²SCAN+rVV10 single point with band energies, 2 runs (15 atoms, 25 k-points): 5 s (bands at 17 k-points) and 7 s (bands at 29 k-points) on 16 vCPUs.", "Together these used 11 vCPU-minutes."]}}